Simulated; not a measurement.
{"formula": "Ru2CrGe", "space_group": "Fm-3m", "property": "surface energy and band edges", "of": {"face": "(1 0 0)", "terminations": ["CrGe, with 2 Ru at 1.49 Å beneath it as cut", "2 Ru, with CrGe at 1.49 Å beneath it as cut"]}, "method": {"name": "r²SCAN on a slab, with HSE06 for the band edges that are marked so", "program": "dft", "known_error": "Magnets with a gap are untested, and on ten faces of other crystals ionisation energies were on average 0.8 eV too low in r²SCAN and 0.4 eV off in HSE06, and up to 1.7 and 1.1 too low."}, "notes": ["The slab was started in the crystal's magnetic order, and no other was tried at the face.", "The band edges given are the crystal's own.", "The surface stress is rough: in our test on one face of a metal, it went from 0.8 to 1.9 N/m with the mesh and the thickness.", "The moments are sizes, for each element's outermost atoms, however deep those lie. Each is within a sphere whose radius is about 0.4 of its atom's shortest bond, so a change in that bond at the face changes the value by that alone.", "The cut breaks 22.5 Ru–Cr (2.58 Å), 22.5 Ru–Ge (2.58 Å) and 11.3 Cr–Ge (2.98 Å) bonds per nm², besides 11.3 Ru–Ru (2.98 Å) contacts, for the two new faces together.", "The slab's two sides differ, so its energy and stress are their means, and any pair of numbers is in the order of the terminations.", "The slab's atoms weren't shaken in DFT, so any distortion that orders the orbitals at the face may have been missed. In our tests with a U on six faces whose ions have a choice of orbitals, shaking lowered two surface energies, by 12 and 23%.", "The slab is bare and stoichiometric. A learned potential (PET-OMat) chose its cut and starting positions, from which r²SCAN relaxed it, with its middle held. A reconstruction may have been missed.", "The remaining notes are on the crystal's structure and ground state.", "r²SCAN can choose the wrong magnetic order, or give one to a crystal that really has none."], "caution": "Some of these results are doubtful; see the notes after them.", "structure": {"cell": {"a": 5.964}, "sites": [["Ru", "8c", 0.25, 0.25, 0.25], ["Cr", "4a", 0, 0, 0], ["Ge", "4b", 0.5, 0.5, 0.5]], "relaxed_in": "r²SCAN", "starting_structure": "a calculated one from the Materials Project", "slab": {"atoms": 48, "thickness_A": 17.9, "surface_cell": {"a": 5.96, "b": 5.96, "gamma": 90.0}}}, "values": {"mean_surface_energy_J_per_m2": 2.82, "ionisation_energy_eV": [3.09, 3.64], "electron_affinity_eV": [2.97, 3.51], "ionisation_energy_hse06_eV": [3.05, 3.32], "electron_affinity_hse06_eV": [2.7, 2.97], "work_function_eV": [3.53, 4.08], "mean_tensile_surface_stress_averaged_over_directions_N_per_m": 2.2, "outer_atoms_move_out_from_slab_middle_A": [{"Cr": 0.17, "Ge": -0.15}, {"Ru": -0.15}], "moment_within_spheres_of_topmost_atoms_μB": [{"Cr": 3.62}, {"Cr": 2.09}], "their_moment_within_spheres_in_the_crystal_μB": [{"Cr": 2.33}, {"Cr": 2.33}]}, "ground_state": {"method": "r²SCAN", "program": "dft", "energy_above_hull_meV_per_atom": 0, "magnetic_order": "antiferromagnetic"}, "notes_on_the_results": {"notes": ["The slab has no gap. That may be because its faces have states of their own or charge passes between them, but also because its d or f electrons have filled other orbitals than in the crystal, so all its values are doubtful.", "In the slab's middle the Fermi level lies 0.4 eV under the crystal's gap. In a thick crystal, charge would pass between the face and the inside and bend the bands, so the ionisation energy and the affinity may be too low by about as much.", "HSE06 was run on a mesh that is coarse for a slab with no gap, so its band edges are less sure.", "HSE06 changes the step in potential across the face by 0.6 eV, far more than usual, so its band edges are less sure.", "The remaining notes are on the crystal's structure and ground state.", "Calculated moments can open a gap as narrow as this crystal's in one that is really a metal, as r²SCAN's do in TaSe₂, though a real gap may also be wider."]}, "run_times": {"this_property": ["The learned potential PET-OMat, first guess at the structure, which DFT may not use (16 atoms): 9 s on 4 vCPUs (AMD EPYC).", "The learned potential PET-OMat, screening and relaxations of candidate slabs, 4 runs: from 24 s (at most 96 atoms, 1 face) to 2.3 min (at most 96 atoms, 6 faces) on 16 vCPUs, summing to 4.4 min.", "r²SCAN relaxation in a fixed cell, 14 runs (spin-polarised, cell with vacuum): from 84 s (48 atoms, 12 k-points, 6 steps) to 16 min (80 atoms, 25 k-points, 8 steps) on 16 vCPUs, summing to 55 min.", "r²SCAN relaxation in a fixed cell (48 atoms, 25 k-points, spin-polarised, cell with vacuum, 2 steps): 5 s on one H100 GPU.", "r²SCAN single point, 23 runs (spin-polarised): from 19 s (48 atoms, 9 k-points, cell with vacuum) to 18 min (80 atoms, 56 k-points, cell with vacuum) on 16 vCPUs, summing to 1.9 h.", "r²SCAN single point, 3 runs (16 atoms, spin-polarised): from 56 s (150 k-points) to 4.3 min (1,024 k-points) on 4 vCPUs, summing to 6.8 min.", "HSE06 single point with band energies (16 atoms, 32 k-points, bands at 3 k-points, spin-polarised): 58 s on 16 vCPUs (AMD EPYC).", "HSE06 single point (16 atoms, 32 k-points, spin-polarised): 94 s on 16 vCPUs (AMD EPYC).", "HSE06 single point with band energies, 2 runs (16 atoms, 32 k-points, bands at 4 k-points, spin-polarised): 62 to 65 s each on 16 vCPUs (AMD EPYC).", "r²SCAN single point with band energies, 2 runs (16 atoms, bands at 1 k-point, spin-polarised): 14 s (32 k-points) and 24 s (5×5×5 k-mesh) on 4 vCPUs (AMD EPYC).", "HSE06 single point, unfinished (48 atoms, 9 k-points, spin-polarised, cell with vacuum): 5.0 h on 16 vCPUs (AMD EPYC).", "HSE06 single point, 4 runs (spin-polarised, cell with vacuum): from 5.5 min (32 atoms, 16 k-points) to 17 min (48 atoms, 9 k-points) on 16 vCPUs, summing to 49 min.", "Together these used 141 vCPU-hours and 5 s of an H100.", "These runs were for 5 cuts of its faces together."]}}